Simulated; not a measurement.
{"formula": "FeSi", "space_group": "Pm-3m", "property": "electron–phonon coupling and superconductivity", "method": {"name": "Harmonic phonons and their coupling to the electrons by linear response in r²SCAN, without spin–orbit coupling, and then the isotropic Eliashberg equations, with an assumed μ* of 0.13, the conventional value (arXiv:cond-mat/9604124), which we take at the phonons' root mean square energy", "program": "dft", "known_error": "In our tests on 39 superconductors it gave 0.3 to 5.5 times the measured transition temperature, and typically 1.3 times, on 20 its λ was typically 1.5 times the value inferred from experiment, and a few metals that hardly superconduct, or don't, got transitions of up to 12 K."}, "notes": ["The mesh of phonons stands for a supercell 12 Å wide. The electrons' smearing of 0.4 eV, with which the phonons were calculated, can hide a weak charge-density wave. For the sums over the Fermi surface, the phonons and their coupling were interpolated onto a much denser mesh.", "A transition temperature of zero means that none was found down to 0.1 K.", "The remaining notes are on the crystal's structure and ground state.", "r²SCAN puts the magnetic metals Cr, Fe and Co too low in energy beside many of their compounds, so one that has been made can seem unstable, most of all where that element is among its competing phases."], "caution": "Some of these results are doubtful; see the notes after them.", "values": {"electron_phonon_coupling_lambda": 0.06, "lambda_by_the_element_that_moves": {"Fe": 0.04, "Si": 0.02}, "three_lowest_branches_share_of_lambda_percent": 85, "most_strongly_coupled_share_of_the_zone_that_gives_half_of_lambda_percent": 4, "superconducting_temperature_K": 0.0, "superconducting_temperature_at_other_mu_star_K": {"0.10": 0, "0.16": 0}, "superconducting_temperature_anisotropic_K": 0.0, "sommerfeld_coefficient_with_phonon_enhancement_mJ_per_K2_per_mol_of_formula_units": 0.27, "states_of_both_spins_at_fermi_level_per_eV_per_atom": 0.05, "plasma_energy_eV": 2.2, "root_mean_square_fermi_speed_1e6_m_per_s": 0.6, "coupling_weighted_logarithmic_mean_phonon_energy_meV": 17, "coupling_weighted_root_mean_square_phonon_energy_meV": 25, "lambda_times_mean_square_phonon_energy_meV2": 35, "phonon_energy_below_which_half_of_lambda_lies_meV": 16, "highest_phonon_energy_meV": 61}, "measured": ["Measured on FeSi (cubic, P213): Sommerfeld coefficient 2.55 mJ/(K²·mol of atoms) (linear term below 0.1 K, from defect-induced carriers)."], "structure": {"cell": {"a": 2.727}, "sites": [["Fe", "1a", 0, 0, 0], ["Si", "1b", 0.5, 0.5, 0.5]], "relaxed_in": "r²SCAN", "starting_structure": "a calculated one from the Materials Cloud three-dimensional crystals database, as copied in the data set Massive Atomic Diversity"}, "ground_state": {"method": "r²SCAN", "program": "dft", "energy_above_hull_meV_per_atom": 7, "magnetic_order": "none"}, "notes_on_the_results": {"notes": ["The density of states is averaged over much less than 0.1 eV, and a mean over that range differs from it.", "With an eighth of the points on the mesh for the Fermi surface, λ comes out 27% lower. That is usually mostly the coarser mesh's own error, and no error bar. The density of states on the mesh for the Fermi surface is 5% below the converged one, so λ is probably about as much too low. The figure that is given for the states at the Fermi level is the converged one, and not the mesh's. The phonons' own mesh wasn't refined. At q = (0.5, 0, 0) and q = (0.5, 0.5, 0) in the reciprocal axes of the cell that is given, where a distortion would double the primitive cell, the phonons are merely interpolated, so an instability there could be missed.", "The remaining notes are on the crystal's structure and ground state.", "The crystal lies 7 meV per atom above another structure of this formula, one from the Materials Project in space group P2_13."]}, "run_times": {"this_property": ["r²SCAN single point (2 atoms, 500 k-points): 4 s on 4 vCPUs (AMD EPYC).", "r²SCAN relaxation, 2 runs (2 atoms, 4 steps): 7 s (4,394 k-points) and 9 s (9,826 k-points) on 4 vCPUs (AMD EPYC).", "r²SCAN DFPT electron–phonon coupling with its ground state, Boltzmann resistivity and Eliashberg equations (2 atoms, 1,458 k-points, 54-point q-mesh, 35,152-point fine k- and q-mesh): 3.3 min on 16 vCPUs (AMD EPYC).", "Together these used 55 vCPU-minutes."]}}